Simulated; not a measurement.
{"formula": "BaMg3Rh2", "space_group": "P6/mmm", "property": "electric field gradients and quadrupole couplings", "method": {"name": "r²SCAN", "program": "dft", "known_error": "In our tests on 74 crystals, 83 quadrupole couplings of various elements lay typically 10% from the measured ones, and within 25% four times in five, though small ones can be far off."}, "notes": ["The gradients are for atoms at rest. Vzz is the tensor's principal value of largest size. A coupling is the size of eQVzz/h, for the isotope's tabulated quadrupole moment Q (Stone, IAEA, INDC(NDS)-0833, 2021)."], "caution": "Some of these results are doubtful; see the notes after them.", "values": {"sites": {"Ba": {"Vzz_1e21_V_per_m2": 30.5, "asymmetry": 0.0, "isotope": "137Ba", "quadrupole_coupling_size_MHz": 174, "highest_NQR_line_MHz": 87.2}, "Mg": {"Vzz_1e21_V_per_m2": 2.23, "asymmetry": 0.25, "Vzz_axis": "at right angles to c", "isotope": "25Mg", "quadrupole_coupling_size_MHz": 10.7, "highest_NQR_line_MHz": 3.18}, "Rh": {"Vzz_1e21_V_per_m2": 3.28, "asymmetry": 0.0}}}, "structure": {"cell": {"a": 6.272, "c": 3.885}, "sites": [["Ba", "1a", 0, 0, 0], ["Mg", "3g", 0.5, 0, 0.5], ["Rh", "2c", "1/3", "2/3", 0]], "relaxed_in": "r²SCAN", "starting_structure": "a calculated one from the Alexandria database"}, "ground_state": {"method": "r²SCAN", "program": "dft", "energy_above_hull_meV_per_atom": 115, "magnetic_order": "none"}, "notes_on_the_results": {"notes": ["At Ba and Rh, a coarser mesh of k-points may change the gradient by up to a quarter, or by 0.04 × 10²¹ V/m² where it is small."]}, "run_times": {"this_property": ["r²SCAN single point with electric field gradients, 2 runs (6 atoms): 16 s (1,600 k-points) and 25 s (3,549 k-points) on 4 vCPUs (Intel Xeon)."]}}